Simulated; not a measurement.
{"formula": "Ag4AuSn", "space_group": "Amm2", "property": "orbital make-up of the electronic states", "method": {"name": "r²SCAN, with Löwdin's projections of the states", "program": "our DFT code", "known_error": "In our tests on 61 crystals, our DFT code and VASP agreed within 0.05 eV on a centre and 1 point on a share nine times in ten, but another choice of orbitals often changes a share by 10 to 60% of itself, and typically moves a centre by 0.1 eV, or by 0.3 for an early metal's d and 0.7 for a metal's p."}, "notes": ["Our DFT code projects the states on free atoms' orbitals, made orthogonal by Löwdin's method, and our own script averages over energy, so counts and shares are approximate.", "A shell's centre is the mean energy of the middle 80% of its filled states, over all its element's atoms, and its marks are the means around their 10% and 90% points. Its count includes its share of the bonds, so a formally empty shell has one too.", "Energies are from the Fermi level, and states are counted down to −12 eV, or −17 for Sn 5s and Sn 5p. A shell may have gaps between its marks, so its centre is a mean and needn't be a level. Weight in a distant band can pull a mark far out, and the centre too.", "Densities of states are of both spins, and are converged to about 5%, except beside narrow peaks and in dips. Those at the Fermi level are averaged over about 0.1 eV, so beside a steep edge they take in its tail.", "These states are calculated without spin–orbit coupling, which would split Au 5d and Sn 5p."], "caution": "Some of these results are doubtful; see the notes after them.", "values": {"filled_shells": {"Ag 4d": {"electrons_per_atom": 9.9, "centre_eV": -4.95, "lower_mark_eV": -6.2, "upper_mark_eV": -3.5}, "Au 5d": {"electrons_per_atom": 9.8, "centre_eV": -4.21, "lower_mark_eV": -6.1, "upper_mark_eV": -2.9}, "Sn 5s": {"electrons_per_atom": 1.6, "centre_eV": -7.44, "lower_mark_eV": -10.2, "upper_mark_eV": -1.7}, "Sn 5p": {"electrons_per_atom": 3.1, "centre_eV": -3.62, "lower_mark_eV": -7.1, "upper_mark_eV": -0.6}}, "states_at_the_fermi_level_per_eV_per_atom": 0.25, "mean_states_per_eV_per_atom_in_ranges_from_the_fermi_level": {"−1.5 to 0 eV": 0.28, "−0.3 to 0 eV": 0.27, "0 to 0.3 eV": 0.26, "0 to 1.5 eV": 0.28}, "shares_at_the_fermi_level_percent": {"Sn 5p": 28, "Ag 4d": 12, "Sn 5s": 6, "Au 5d": 4, "the rest": 51}, "states_at_the_fermi_level_per_eV_per_atom_of_its_element": {"Ag 4d": 0.044, "Au 5d": 0.058, "Sn 5s": 0.087, "Sn 5p": 0.42}}, "structure": {"cell": {"a": 4.753, "b": 3.078, "c": 15.166}, "sites": [["Ag", "2a", 0, 0, 0], ["Ag", "2a", 0, 0, 0.3266], ["Ag", "2b", 0.5, 0, 0.1153], ["Ag", "2b", 0.5, 0, 0.7746], ["Au", "2a", 0, 0, 0.665], ["Sn", "2b", 0.5, 0, 0.4439]], "relaxed_in": "r²SCAN", "starting_structure": "a calculated one from the Alexandria database"}, "ground_state": {"method": "r²SCAN", "program": "our DFT code", "energy_above_hull_meV_per_atom": 66, "magnetic_order": "none"}, "notes_on_the_results": {"notes": ["Within 1.5 eV of the Fermi level the density of states, per eV and atom and averaged over about 0.1 eV, is highest (0.33) at the lower end of that range. Within 1.5 eV of the Fermi level it is lowest (0.24) at −0.80 eV.", "The rest of the states lies in shells that aren't named, such as most elements' outer s, or in no orbital, as between the atoms. At the Fermi level it is so large that the named shells are a poor description. Most metals' empty p shells aren't projected on, so their neighbours' counts and shares take in part of that weight."]}, "run_times": {"this_property": ["Our DFT code, r²SCAN single point with density of states (6 atoms, 1,152 k-points, 6,776-point k-mesh for the density of states): 82 s on 16 vCPUs (AMD EPYC)."]}}